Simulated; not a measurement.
{"formula": "Ti5Ge", "space_group": "Cmmm", "property": "magnetic ground state among collinear orders", "method": {"name": "r²SCAN", "program": "dft", "known_error": "On metals with no moment on V to Ni or in an f shell in our tests, it told rightly whether a magnet has a net moment or is an antiferromagnet in 4 of 7, gave moments to 7 of 18 that have no magnetic order, and made weak magnets' moments several times too large. Its competing phases and elements may have used one too. Put on one zero, their energies agreed within 0.13 meV per atom in nine of ten, but about one magnetic run in fifty ended in another state."}, "notes": ["The moments are spins alone, and a site's is that within a sphere whose radius is about 0.4 of its atom's shortest bond.", "A label such as Ti2 counts that element's sites, in the structure's order."], "caution": "Some of these results are doubtful; see the notes after them.", "values": {"magnetic_order": "antiferromagnetic", "kind_of_order_is_decided_in_this_method": true, "net_moment_μB_per_formula_unit": 0.0, "site_moments_μB": {"Ti2": [0.41, -0.41], "Ti3": [0.55, -0.55]}, "list_of_orders": [{"order": "the ground state's order (spins opposed in all of the Ti3–Ti3 pairs at 2.88 Å)", "energy_meV_per_magnetic_atom": -4.2}, {"order": "no moments", "energy_meV_per_magnetic_atom": 0}]}, "structure": {"cell": {"a": 3.934, "b": 13.188, "c": 3.83}, "sites": [["Ti", "2a", 0, 0, 0], ["Ti", "4i", 0, 0.3382, 0], ["Ti", "4j", 0, 0.168, 0.5], ["Ge", "2c", 0.5, 0, 0.5]], "relaxed_in": "r²SCAN", "starting_structure": "a calculated one from the Alexandria database"}, "ground_state": {"method": "r²SCAN", "program": "dft", "energy_above_hull_meV_per_atom": 67}, "notes_on_the_results": {"notes": ["By their coarse meshes of k-points, the list's energies can be several meV off.", "Spins are parallel out to 2.75 Å, and opposed in all of the Ti3–Ti3 pairs at 2.92 Å and in all of the Ti2–Ti3 pairs at 2.95 Å. The spins form alternating (010) layers, 2.2 to 4.3 Å apart. Only some starts reach its moments, and DFT often gives such a metal moments that the real one lacks, so this one's may not be real.", "This is the lowest state found from ten collinear starts. The list's distances and energies, per magnetic atom, are from rougher runs with fewer k-points, on the structure relaxed from parallel spins. With the two compared states relaxed and with the full k-points, this state lies 6.4 meV per magnetic atom below the state without moments. The atoms that count as magnetic here are 4/5 of the Ti."]}}